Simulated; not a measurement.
{"formula": "Ra2Ni(OH)6", "space_group": "P2_1/c", "property": "altermagnetism and spin splitting", "method": {"name": "r²SCAN+U (U = 2.4 eV on Ni)", "program": "dft", "known_error": "Its classing of a given order agreed with a second analysis for all 137 antiferromagnets in our tests, and r²SCAN overstated the largest splitting by 40% in the one metal that we set against photoemission (Yang et al., arXiv:2405.12575)."}, "notes": ["These values belong to the calculated collinear order, which may well not be the real one, and another order would have others.", "In the calculated order, spins are opposed in all of the Ni–Ni pairs at 5.93 Å and in none at 6.10 Å. The real crystal's pattern can be another.", "The remaining notes are on the crystal's structure and ground state.", "Nearly all the compounds of Ra from which the hull is built are copies of like elements' compounds, so a missing competing phase is likelier than usual.", "In our tests on oxides of divalent Mn or Ni, the gap in r²SCAN with a U was mostly too narrow, by up to 1.8 eV.", "r²SCAN+U can choose the wrong magnetic order, or give one to a crystal that really has none."], "caution": "Some of these results are doubtful; see the notes after them.", "values": {"is_altermagnet": true, "largest_spin_moment_within_a_sphere_μB": 1.73, "wave_type": "d", "mean_splitting_in_the_top_1_eV_of_filled_states_eV": 0.012, "mean_splitting_in_the_bottom_1_eV_of_empty_states_eV": 0.011, "largest_splitting_in_those_filled_states_eV": 0.076, "is_clearly_below_other_sorts_of_order": false, "best_other_order_less_best_altermagnet_meV_per_magnetic_atom": 0.2}, "structure": {"cell": {"a": 6.498, "b": 6.098, "c": 10.183, "beta": 126.04}, "sites": [["Ra", "4e", 0.2697, 0.0211, 0.7623], ["Ni", "2a", 0, 0, 0], ["O", "4e", 0.1778, -0.0075, 0.2565], ["O", "4e", 0.2522, 0.7525, 0.0365], ["O", "4e", 0.2847, 0.2238, 0.0404], ["H", "4e", 0.243, 0.167, 0.4594], ["H", "4e", 0.2379, 0.6793, 0.9471], ["H", "4e", 0.36, 0.5257, 0.8192]], "relaxed_in": "r²SCAN+U (U = 2.4 eV on Ni)", "starting_structure": "a guess, made by putting other elements into another crystal's structure, with its cell estimated from like compounds, by learned potentials and a fit to DFT's volumes"}, "ground_state": {"method": "r²SCAN+U", "program": "dft", "energy_above_hull_meV_per_atom": 0, "magnetic_order": "antiferromagnetic"}, "notes_on_the_results": {"notes": ["It is an altermagnet, of d-wave type. No translation or inversion takes one spin's atoms to the other's, but a twofold screw rotation does. So the two spins' bands are split, with a sign that changes across two surfaces through Γ. Of the orders that were searched, the best that isn't an altermagnet lies within 0.5 meV per Ni of it, which is too close to rank. That compares the best order of each sort on the structure and k-points of the search's rougher runs, and so leaves out what each gains by relaxing. An order that alternates from cell to cell is no altermagnet. For each of the 7 distinct ways to double the cell, the one that is most like this order was also run, with no atom moved from this order's own relaxed structure. The lowest of those, which alternates across the (110) planes, lies within 0.5 meV per Ni of it, which is too close to rank. The energy that is given for the best other order counts the lowest of the doubled cells too.", "The splittings leave out spin–orbit coupling, and are between each band and the same band of the other spin at its k-point. A mean splitting is over a mesh of 251 k-points that is skewed to keep off the planes where symmetry allows no splitting. The largest splitting found in the top 1 eV of the filled states is 0.076 eV, between −0.93 and −0.86 eV from the valence top, at a point near k = (0.43, 0.14, −0.33). Bands are paired in order of energy, which understates a splitting where they cross. Here k is in the reciprocal axes of the conventional cell."]}, "run_times": {"this_property": ["r²SCAN+U single point with band energies (30 atoms, 120 k-points, bands at 125 k-points, spin-polarised): 2.6 min on 16 vCPUs (Intel Xeon).", "r²SCAN+U single point, 8 runs (spin-polarised): from 67 s (30 atoms, 64 k-points) to 5.4 min (60 atoms, 32 k-points) on 16 vCPUs (Intel Xeon), summing to 18 min.", "Together these used 5.6 vCPU-hours."]}}